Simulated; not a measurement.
{"material": "amorphous Zn₄₅In₃₉W₁₆ oxide", "family": "amorphous oxide semiconductors", "design": {"base": "Zn", "second": "In", "second_percent": 39, "third": "W", "third_percent": 16, "fourth": null, "fourth_percent": 0}, "nominal_atomic_percent": {"In": 15.51, "O": 60.24, "W": 6.36, "Zn": 17.89}, "method": "One cell of this glass, which learned potentials quenched from the melt and DFT then relaxed. One cell's values scatter about the glass's. Springs kept the hot anions from pairing. So fast a quench leaves more disorder than a real glass has, and the composition may really crystallise or unmix. VASP then calculated the cells in r²SCAN+rVV10 at one k-point, without spin. A cell counts as relaxed if no force is over 0.15 eV/Å. A learned potential proposes how the ions follow a strain or a field, and directions in which it slides are pinned. That can leave one cell's modulus a fifth too high. The moduli are Voigt's averages, an upper bound. Neighbours are counted within 1.32 times the cation's usual distance to its three nearest anions, and their means are over the cations. The mean bond length averages each kind of bond's median. The formation energy is from the elements' crystals and molecules, whose runs had their own cutoff and k-meshes, with no correction. The electrons' responses are plain r²SCAN's. ε∞ is from our DFT code, by perturbation theory on a 3×3×3 mesh, with the cells as VASP had relaxed them. The ions' part of κ is VASP's, with Born charges from a finite field at one k-point. The spectrum is VASP's, of independent electrons on a 3×3×3 mesh, with the empty bands raised by HSE06's shift. Tauc's line is fitted where α is 30,000 to 200,000 per cm, and no gap is given where it ends well below the cells' lowest transitions. The index is at 633 nm, from our DFT code's ε∞, with that spectrum's dispersion.", "check_against_measurements": {"summary": "Against measurements on dense films and bulk glasses of oxides and oxynitrides, this method's mean error, and its root-mean-square error in a change, were: density 1% low and 5% (45 cases); Young's modulus 18% low and 21% (29 cases); index 1% high and 3% (34 cases); dielectric constant κ 3% low and 37% (76 cases); Tauc gap 13% low and 23% (31 cases, and 1 with no value). Over amorphous materials of all sorts, they were 1% high and 2% for 50 bond lengths, and 1% high and 13% for 53 coordination numbers. No formation energy or thermal conductivity was compared. Those cases had ε∞ from VASP's finite field at one k-point, so the index and κ with our DFT code's ε∞ haven't been compared with measurements.", "properties": {"density": {"bar": "met", "least_change_taken_as_resolved": "12%"}, "Young's modulus": {"bar": "missed, with an error in a change of 21% (23% among films), against a bar of 11% and 64% for predicting no change", "least_change_taken_as_resolved": "26%"}, "refractive index": {"bar": "missed, with an error in a change of 4.1% among films, against a bar of 3.5% and 19% for predicting no change", "least_change_taken_as_resolved": "7%"}, "dielectric constant κ": {"bar": "missed, with an error in a change of 37% (45% among films), against a bar of 15% and 90% for predicting no change", "least_change_taken_as_resolved": "57%"}, "mean bond length": {"bar": "missed, with an error in a change of 2.7% among films, against a bar of 2% and 22% for predicting no change", "least_change_taken_as_resolved": "4%"}, "mean coordination number": {"bar": "missed, with an error in a change of 13% (15% among films), against a bar of 10% and 69% for predicting no change", "least_change_taken_as_resolved": "17%"}}}, "atoms_in_the_cell": {"In": 16, "O": 60, "W": 6, "Zn": 18}, "density_g_per_cm3": 6.597, "youngs_modulus_gpa": 95.267, "mean_coordination": 5.025, "mean_bond_length_angstrom": 2.047, "formation_energy_ev_per_atom": -1.823, "static_dielectric_constant": 16.878, "refractive_index": 2.145, "tauc_gap_ev": 3.042, "bulk_modulus_gpa": 99.16, "shear_modulus_gpa": 35.551, "electronic_dielectric_constant": 4.362, "hse06_gap_between_levels_at_gamma_ev": 2.957, "failures": [], "structure_from_the_learned_potential": {"cubic_cell_side_angstrom": 10.874, "positions_angstrom": {"In": [[4.359, 3.014, 7.838], [10.732, 9.307, 6.078], [1.933, 6.578, 6.651], [6.153, 6.937, 1.6], [5.732, 1.763, 5.151], [1.963, 1.022, 5.791], [2.88, 5.887, 1.917], [0.524, 8.242, 1.683], [3.778, 6.262, 9.605], [4.265, 10.069, 6.481], [6.363, 4.136, 10.778], [0.6, 5.764, 10.021], [7.481, 4.388, 4.135], [6.466, 5.326, 7.199], [2.239, 3.974, 4.576], [6.951, 1.226, 8.607]], "O": [[2.566, 10.745, 7.408], [0.448, 4.032, 3.112], [8.505, 5.443, 6.766], [1.3, 10.105, 4.832], [3.264, 5.833, 5.162], [2.38, 4.973, 0.098], [6.206, 3.13, 8.925], [1.767, 2.025, 1.187], [6.087, 6.569, 5.402], [0.289, 1.894, 6.821], [8.988, 2.917, 4.91], [9.867, 6.648, 8.949], [8.344, 9.452, 8.9], [6.116, 10.558, 9.851], [7.313, 8.062, 10.872], [6.179, 3.79, 5.724], [0.117, 7.285, 6.093], [8.06, 0.662, 6.954], [4.902, 8.995, 4.545], [2.751, 2.58, 9.112], [7.019, 7.176, 8.335], [3.569, 7.978, 6.351], [8.697, 8.51, 5.874], [6.088, 9.447, 7.379], [3.41, 4.064, 2.851], [6.655, 4.946, 2.222], [4.58, 5.146, 8.012], [3.244, 10.422, 10.303], [3.919, 0.681, 4.851], [10.183, 3.174, 0.877], [7.191, 8.221, 2.839], [7.196, 10.873, 1.677], [10.34, 6.525, 0.815], [10.089, 9.366, 0.171], [4.991, 5.733, 0.309], [6.604, 2.535, 3.344], [1.555, 1.891, 3.823], [10.803, 9.676, 8.129], [6.888, 0.097, 4.47], [2.857, 2.943, 6.331], [4.937, 8.693, 1.209], [0.077, 3.97, 9.061], [4.284, 0.063, 1.96], [0.89, 4.699, 6.083], [9.066, 5.826, 3.952], [8.113, 4.906, 10.18], [9.772, 0.274, 5.282], [9.982, 1.164, 2.616], [5.014, 2.638, 0.649], [1.261, 6.7, 2.918], [4.782, 8.15, 9.447], [0.364, 0.761, 9.773], [2.474, 7.846, 0.59], [9.822, 8.976, 2.869], [4.433, 6.83, 3.053], [1.906, 9.932, 2.05], [8.765, 0.984, 9.793], [1.999, 6.529, 8.679], [8.894, 2.828, 7.734], [5.296, 1.204, 7.164]], "W": [[6.416, 8.766, 9.124], [9.397, 1.844, 6.285], [0.337, 2.478, 2.153], [3.359, 9.496, 0.912], [9.875, 10.318, 9.527], [4.529, 7.214, 4.854]], "Zn": [[7.956, 1.102, 3.071], [5.177, 3.525, 2.455], [8.696, 6.737, 10.498], [5.71, 0.749, 0.675], [10.451, 5.698, 2.584], [1.317, 3.45, 7.658], [5.945, 9.863, 3.053], [8.918, 7.348, 7.439], [10.769, 10.542, 3.583], [2.187, 0.683, 9.079], [8.619, 7.785, 4.052], [8.288, 9.281, 1.445], [2.898, 0.622, 3.149], [3.076, 3.087, 0.1], [10.152, 2.438, 9.899], [7.47, 9.945, 5.976], [9.122, 4.678, 8.502], [10.104, 5.535, 5.609]]}}, "structure_relaxed_by_dft": {"cubic_cell_side_angstrom": 10.852, "positions_angstrom": {"In": [[4.35, 3.02, 7.793], [10.727, 9.279, 6.064], [1.956, 6.561, 6.662], [6.148, 6.923, 1.601], [5.711, 1.752, 5.146], [1.958, 1.014, 5.773], [2.876, 5.869, 1.892], [0.521, 8.219, 1.671], [3.751, 6.279, 9.588], [4.262, 10.035, 6.489], [6.352, 4.138, 10.774], [0.585, 5.751, 9.996], [7.44, 4.405, 4.163], [6.419, 5.324, 7.205], [2.226, 3.983, 4.567], [6.957, 1.268, 8.581]], "O": [[2.541, 10.694, 7.386], [0.479, 4.044, 3.12], [8.459, 5.427, 6.735], [1.321, 10.073, 4.805], [3.272, 5.82, 5.149], [2.363, 4.955, 0.08], [6.183, 3.179, 8.886], [1.767, 2.009, 1.16], [6.103, 6.516, 5.342], [0.294, 1.89, 6.814], [8.953, 2.892, 4.873], [9.831, 6.628, 8.917], [8.323, 9.417, 8.89], [6.098, 10.554, 9.821], [7.287, 8.038, 10.85], [6.13, 3.77, 5.747], [0.162, 7.272, 6.04], [8.095, 0.615, 6.977], [4.904, 8.979, 4.547], [2.745, 2.574, 9.069], [6.976, 7.138, 8.331], [3.589, 7.947, 6.348], [8.696, 8.484, 5.873], [6.089, 9.409, 7.364], [3.401, 4.058, 2.842], [6.654, 4.936, 2.211], [4.498, 5.161, 7.972], [3.227, 10.4, 10.258], [3.915, 0.665, 4.848], [10.177, 3.218, 0.899], [7.179, 8.213, 2.836], [7.193, 0.013, 1.682], [10.316, 6.509, 0.813], [10.071, 9.345, 0.185], [4.97, 5.73, 0.306], [6.588, 2.545, 3.356], [1.542, 1.881, 3.8], [10.788, 9.643, 8.117], [6.884, 0.109, 4.469], [2.861, 2.924, 6.294], [4.948, 8.685, 1.216], [0.065, 3.956, 9.046], [4.275, 0.063, 1.942], [0.895, 4.693, 6.098], [9.036, 5.808, 3.95], [8.114, 4.868, 10.168], [9.769, 0.259, 5.26], [9.97, 1.154, 2.582], [5.01, 2.636, 0.636], [1.272, 6.696, 2.907], [4.755, 8.154, 9.443], [0.349, 0.77, 9.756], [2.485, 7.813, 0.569], [9.809, 8.949, 2.875], [4.414, 6.819, 3.027], [1.912, 9.887, 2.034], [8.73, 0.981, 9.795], [1.966, 6.6, 8.689], [8.824, 2.82, 7.693], [5.291, 1.188, 7.166]], "W": [[6.402, 8.764, 9.123], [9.382, 1.826, 6.263], [0.359, 2.476, 2.159], [3.364, 9.465, 0.889], [9.855, 10.296, 9.508], [4.536, 7.194, 4.826]], "Zn": [[7.969, 1.123, 3.075], [5.159, 3.501, 2.461], [8.667, 6.713, 10.477], [5.707, 0.755, 0.677], [10.424, 5.683, 2.586], [1.318, 3.436, 7.659], [5.94, 9.861, 3.054], [8.85, 7.338, 7.436], [10.763, 10.521, 3.557], [2.161, 0.674, 9.048], [8.599, 7.767, 4.051], [8.286, 9.272, 1.448], [2.884, 0.579, 3.15], [3.065, 3.072, 0.085], [10.11, 2.447, 9.926], [7.459, 9.912, 5.964], [9.1, 4.659, 8.464], [10.09, 5.55, 5.611]]}}, "run_times": ["r²SCAN response to a field in our DFT code, 4 runs (99 to 104 atoms): 32 to 35 s each on one H100."]}